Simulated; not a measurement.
{"formula": "MgNbNi4", "space_group": "F-43m", "property": "electric field gradients and quadrupole couplings", "method": {"name": "r²SCAN", "program": "our DFT code", "known_error": "In our tests on 74 crystals, none a known magnet or with a U, 83 quadrupole couplings lay typically 10% from the measured ones, but small ones can be far off, and in four salts with nearly degenerate d orbitals Fe's Mössbauer splittings were mostly 1.6 to 3 times too large."}, "notes": ["The gradients are for atoms at rest. Vzz is the tensor's principal value of largest size. A coupling is the size of eQVzz/h, for the isotope's tabulated quadrupole moment Q (Stone, IAEA, INDC(NDS)-0833, 2021).", "The gradient at Ni is less sure than the known error says. In our repeats of gradients over 0.3 × 10²¹ V/m² that passed our other checks, our DFT code's and VASP's sizes differed by over a quarter at 17 of 48 sites of Ni and 12 of 44 of Ir, against 4% of all others.", "The gradients are those of the magnetic state, whose order, uneven filling of the orbitals or slight distortion can give a site a gradient or an asymmetry that the structure's symmetry forbids. Where it makes a site's atoms differ, the largest is given. An NQR line leaves out the hyperfine field of that order, which would split it."], "caution": "The crystal's structure or ground state is in some doubt; see the notes after the results.", "structure": {"cell": {"a": 6.707}, "sites": [["Mg", "4a", 0, 0, 0], ["Nb", "4c", 0.25, 0.25, 0.25], ["Ni", "16e", 0.6252, 0.6252, 0.6252]], "relaxed_in": "r²SCAN", "starting_structure": "a calculated one from the Alexandria database"}, "values": {"sites": {"Mg": {"Vzz_1e21_V_per_m2": 0.0}, "Nb": {"Vzz_1e21_V_per_m2": 0.0}, "Ni": {"Vzz_1e21_V_per_m2": -4.01, "asymmetry": 0.0, "Vzz_axis": "along ⟨111⟩", "isotope": "61Ni", "quadrupole_coupling_size_MHz": 15.7, "highest_NQR_line_MHz": 7.86}}}, "ground_state": {"method": "r²SCAN", "program": "our DFT code", "energy_above_hull_meV_per_atom": 51, "magnetic_order": "ferromagnetic", "kind_of_order_is_decided_in_this_method": false}, "notes_on_the_results": {"notes": ["Among the atoms of Ni, Vzz lies along 4 different directions.", "By Löwdin's projections, Ni's d orbitals hold 8.86 electrons, and dxy + dx²−y² − (dxz + dyz)/2 − dz² is +0.02, with z along the axis of Vzz. These counts move charge from anions to cations, so they compare only between sites with like neighbours, and to about 0.03 electron. A positive imbalance makes Vzz more positive, but uneven p orbitals, which aren't counted, often outweigh it.", "The remaining notes are on the crystal's structure and ground state.", "The magnetic order is undecided, since the lowest states are too close to rank with confidence. DFT often gives a metal weak moments that the real one lacks, so this one's may not be real."]}, "run_times": {"this_property": ["Our DFT code, r²SCAN single point with electric field gradients, 2 runs (6 atoms, spin-polarised): 2.2 min (14×14×14 k-mesh) and 3.8 min (17×17×17 k-mesh) on 4 vCPUs (Intel Xeon).", "Our DFT code, r²SCAN single point (6 atoms, 11×11×11 k-mesh, spin-polarised): 2.1 min on 4 vCPUs (Intel Xeon).", "Together these used 32 vCPU-minutes."]}}